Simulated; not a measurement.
{"formula": "NbPt3", "space_group": "Pmmn", "property": "plasma frequency and Fermi velocity", "method": {"name": "r²SCAN", "program": "The DFT code and BoltzTraP2 26.3.1", "known_error": "In our tests on 28 metals, its plasma frequencies missed the measured ones by 13% in the median and were mostly too high, most of all in the magnets Fe and FeSn, at 1.7 and 2.6 times the measured."}, "notes": ["BoltzTraP2 interpolated the bands from 686 irreducible k-points. The sums over the Fermi surface are at 300 K, without spin–orbit coupling. The plasma frequency is Drude's, unscreened. All electrons are taken to have one mean free path λ, which isn't calculated. Correlations that make electrons heavier are left out."], "values": {"plasma_frequency_eV": 3.74, "rms_fermi_velocity_1e5_m_per_s": 3.82, "resistivity_times_mean_free_path_1e-16_ohm_m2": 15.2, "lowest_plasma_frequency_eV": 2.77, "highest_plasma_frequency_eV": 4.17, "resistivity_times_mean_free_path_along_best_axis_1e-16_ohm_m2": 12.0, "resistivity_times_mean_free_path_along_worst_axis_1e-16_ohm_m2": 26.3}, "structure": {"origin_choice": 2, "cell": {"a": 4.59, "b": 5.565, "c": 4.899}, "sites": [["Nb", "2a", 0.25, 0.25, 0.1581], ["Pt", "2b", 0.25, 0.75, 0.1591], ["Pt", "4e", 0.25, 0.5001, 0.665]], "relaxed_in": "r²SCAN", "starting_structure": "a calculated one from the Materials Project"}, "ground_state": {"method": "r²SCAN", "program": "dft", "energy_above_hull_meV_per_atom": 0, "magnetic_order": "none"}, "notes_on_the_results": {"notes": ["The plasma frequency is 4.17 eV along b, 4.12 along a and 2.77 along c, with a root mean square of 3.74.", "The resistivity times λ is 12.0 × 10⁻¹⁶ Ω m² along b, 13.1 along a and 26.3 along c, with a harmonic mean of 15.2."]}, "run_times": {"this_property": ["r²SCAN single point with band energies (8 atoms, 360 k-points, bands at 108 k-points): 17 s on 4 vCPUs (AMD EPYC).", "r²SCAN single point with band energies, 4 runs (8 atoms, 360 k-points): from 14 s (bands at 320 k-points) to 24 s (bands at 686 k-points) on 16 vCPUs (Intel Xeon), summing to 77 s.", "BoltzTraP2, band interpolation and Boltzmann transport, 3 runs (8 atoms, 6 bands): from 4 s (108 irreducible k-points) to 7 s (686 irreducible k-points) on 4 vCPUs (AMD EPYC), summing to 16 s.", "Together these used 23 vCPU-minutes."]}}